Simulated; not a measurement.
{"formula": "Ca2BiF", "space_group": "P2_1/c", "property": "electronic permittivity and Born charges", "method": {"name": "HSE06 perturbation theory, with the ions held, on the structure from r²SCAN+rVV10", "program": "dft", "known_error": "In our tests of HSE06 on 19 crystals without moments, the electronic permittivity was typically 2% from the measured one, and at worst 35% too low."}, "notes": ["The indices and the reflectance, at normal incidence, hold well below the gap and above the vibrations, and the polarisability is by Clausius and Mossotti's relation. A single permittivity is a mean over directions, and the single index and the reflectance follow from the mean electronic permittivity. The principal indices are listed lowest first, and the birefringence is their spread.", "Tensors have x along a and y in the plane of a and b, and a Born tensor is that of the atom at its site's listed position, with a row for each direction of the field. An element's sites are numbered in the structure's order.", "The structure's stability wasn't tested in HSE06.", "The values leave out spin–orbit coupling.", "The remaining notes are on the crystal's structure and ground state.", "Without spin–orbit coupling, the gap in r²SCAN+rVV10 of a compound of Pb, Bi or Po can be far wider than the real one, as it is in PbTe and Bi₂Te₃.", "With spin–orbit coupling a gap in r²SCAN+rVV10 is usually too narrow, so it needn't be nearer the real one than the gap without."], "caution": "Some of these results are doubtful; see the notes after them.", "structure": {"cell": {"a": 9.001, "b": 6.67, "c": 7.064, "beta": 101.91}, "sites": [["Ca", "4e", 0.0428, 0.2398, 0.3807], ["Ca", "4e", 0.3574, 0.5064, 0.2185], ["Bi", "4e", 0.2821, 0.5113, 0.688], ["F", "4e", 0.0993, 0.0449, 0.6561]], "relaxed_in": "r²SCAN+rVV10", "starting_structure": "a calculated one from the Alexandria database"}, "values": {"electronic_permittivity": 7.5, "refractive_index": 2.74, "principal_refractive_indices": [2.653, 2.746, 2.813], "birefringence": 0.16, "reflectance_below_the_gap": 0.216, "electronic_polarisability_Å3_per_formula_unit": 16.9, "electronic_permittivity_tensor": [[7.06, 0, 0.12], [0, 7.54, 0], [0.12, 0, 7.89]], "born_charges_e": [{"site": "Ca1", "mean": 2.42, "tensor": [[2.89, -0.15, 0.18], [-0.12, 2.26, 0.18], [0.11, 0.41, 2.13]]}, {"site": "Ca2", "mean": 2.29, "tensor": [[1.98, 0.02, -0.12], [-0.04, 2.48, -0.03], [-0.13, 0, 2.41]]}, {"site": "Bi", "mean": -2.77, "tensor": [[-2.81, -0.09, -0.12], [0.1, -2.71, 0.09], [-0.13, -0.09, -2.8]]}, {"site": "F", "mean": -1.94, "tensor": [[-2.05, -0.19, 0.06], [-0.22, -2.02, -0.02], [0.15, -0.01, -1.74]]}]}, "ground_state": {"method": "r²SCAN+rVV10", "program": "dft", "energy_above_hull_meV_per_atom": 18, "magnetic_order": "none"}, "notes_on_the_results": {"notes": ["Those differ slightly, which adds to the error of any difference between the runs, and can by itself fail a check.", "The field's k-mesh was a little too coarse. So HSE06's response is corrected by two thirds of the change that r²SCAN shows from that mesh to a converged one, since HSE06's electronic permittivity changed by about that share in our tests. Uncorrected, the mean electronic permittivity is 7.32.", "Where the gap without exact exchange is narrow or closed, as it is here, HSE06's electronic permittivity can be far off."]}, "run_times": {"this_property": ["HSE06 single point (16 atoms, 24 k-points): 47 s on 16 vCPUs (Intel Xeon).", "HSE06 DFPT permittivity and Born charges with their ground state (16 atoms, 24 k-points): 24 min on 32 vCPUs (Intel Xeon).", "r²SCAN DFPT permittivity and Born charges with their ground state (16 atoms, 24 k-points): 2.6 min on 16 vCPUs (Intel Xeon).", "r²SCAN DFPT permittivity and Born charges with their ground state (16 atoms, 60 k-points, further k-points of its own for the field's response): 2.4 min on 16 vCPUs (AMD EPYC).", "Together these used 14 vCPU-hours."]}}